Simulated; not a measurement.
{"formula": "Rb4NaNp3S8", "space_group": "R-3m", "property": "electric field gradients and quadrupole couplings", "method": {"name": "r²SCAN+rVV10", "program": "dft", "known_error": "These runs use the DFT code's usual PAW data, as the ground state did."}, "notes": ["The gradients are for atoms at rest. Vzz is the tensor's principal value of largest size. A coupling is the size of eQVzz/h, for the isotope's tabulated quadrupole moment Q (Stone, IAEA, INDC(NDS)-0833, 2021). A site's number counts its element's sites in the structure's order.", "Spin–orbit coupling is left out, which can move the gradients at and beside Np. In our tests it moved some heavy elements' by next to nothing, and Bi's in Bi₂Se₃ by over half.", "The remaining notes are on the crystal's structure and ground state.", "A partly filled 5f shell has several states in r²SCAN, and a calculation can end in one that is up to 0.1 eV per atom above the lowest, with another gap and another ranking of the magnetic orders.", "The ground state's moments on neptunium are the spins alone, without the orbital moments that spin–orbit coupling brings. The real moments on neptunium, and their order, may be quite different, or they may vanish.", "r²SCAN+rVV10 can give a metal moments that are too large, or that the real one lacks, and can choose the wrong order."], "caution": "Some of these results are doubtful; see the notes after them.", "structure": {"cell": {"a": 8.241, "c": 22.694}, "sites": [["Rb", "3a", 0, 0, 0], ["Rb", "9e", 0.5, 0, 0], ["Na", "3b", 0, 0, 0.5], ["Np", "9d", 0.5, 0, 0.5], ["S", "6c", 0, 0, 0.2322], ["S", "18h", 0.1577, 0.8423, 0.1026]], "relaxed_in": "r²SCAN+rVV10", "starting_structure": "a calculated one from the Alexandria database"}, "values": {"sites": {"Rb1": {"Vzz_1e21_V_per_m2": -7.85, "asymmetry": 0.06, "isotope": "87Rb", "quadrupole_coupling_size_MHz": 25.3, "highest_NQR_line_MHz": 12.7}, "Rb2": {"Vzz_1e21_V_per_m2": -5.95, "asymmetry": 0.2, "isotope": "87Rb", "quadrupole_coupling_size_MHz": 19.2, "highest_NQR_line_MHz": 9.66}, "Na": {"Vzz_1e21_V_per_m2": 0.36, "asymmetry": 0.07, "Vzz_axis": "along c", "isotope": "23Na", "quadrupole_coupling_size_MHz": 0.91, "highest_NQR_line_MHz": 0.455}, "Np": {"Vzz_1e21_V_per_m2": null}, "S1": {"Vzz_1e21_V_per_m2": -0.67, "asymmetry": 0.97, "isotope": "33S", "quadrupole_coupling_size_MHz": 1.12, "highest_NQR_line_MHz": 0.643}, "S2": {"Vzz_1e21_V_per_m2": -1.9, "asymmetry": 0.49, "isotope": "33S", "quadrupole_coupling_size_MHz": 3.19, "highest_NQR_line_MHz": 1.66}}}, "ground_state": {"method": "r²SCAN+rVV10", "program": "dft", "energy_above_hull_meV_per_atom": 14, "magnetic_order": "ferromagnetic", "kind_of_order_is_decided_in_this_method": false}, "notes_on_the_results": {"notes": ["In 10²¹ V/m², Vzz comes out as +18.2 (asymmetry 0.20) at Np. That isn't given as a value, since the f shell may be partly filled, and this calculation can't be relied on for which of its orbitals are filled.", "At Rb1, Rb2, S1 and S2, a coarser mesh of k-points may change the gradient by up to a quarter, or by 0.04 × 10²¹ V/m² where it is small.", "The gradients are those of the magnetic state, whose order, uneven filling of the orbitals or slight distortion can give a site a gradient or an asymmetry that the structure's symmetry forbids. Where it makes a site's atoms differ, the largest is given. Vzz runs from −5.95 to −5.52 at Rb2, from +16.8 to +18.2 at Np and from −1.90 to −1.84 at S2. An NQR line leaves out the hyperfine field of that order, which would split it.", "Where the asymmetry is near 1, Vzz's sign and axis say little.", "The remaining notes are on the crystal's structure and ground state.", "The magnetic order is undecided, since no other order was obtained on this structure.", "A distortion to a lower symmetry shifts atoms by up to 0.04 Å, which is averaged out in the structure that is given.", "The ground state's Fermi level lies about 0.2 eV above a gap of about 0.3 eV, with 1 electron between them for every 16 atoms. r²SCAN puts the filled 5f levels of neptunium too high and the empty ones too low, which can close a gap, and then makes its magnetic order unreliable.", "Spin–orbit coupling takes the ground state's density of states at the Fermi level from 0.25 to 0.33 per eV per atom."]}, "run_times": {"this_property": ["r²SCAN+rVV10 single point with electric field gradients (16 atoms, 420 k-points, spin-polarised): 4.5 min on 16 vCPUs (Intel Xeon).", "r²SCAN+rVV10 single point with electric field gradients on a coarser k-mesh as a check (16 atoms, 6×6×6 k-mesh, spin-polarised): 5.8 min on 16 vCPUs (Intel Xeon).", "Together these used 2.8 vCPU-hours."]}}